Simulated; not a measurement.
{"formula": "ErNi3Al9", "space_group": "R32", "property": "Bader charges", "method": {"name": "r²SCAN, with Bader's analysis of the density", "program": "our DFT code", "known_error": "In our tests on ten compounds of lanthanides with 4f in the core, our DFT code's charge on the lanthanide was 0.03 to 0.08 e higher than VASP's, and no other element's differed by more."}, "notes": ["Sites are numbered by element in the order of the structure's list, and are given only where an element's atoms differ by 0.05 e or more.", "A Bader charge is not an oxidation state: in a salt it's usually smaller, and in an alloy it also counts how the atoms share the space.", "Our own script averages the atoms' charges, and gives any maximum of the density on a bond between two like atoms of a non-metal or metalloid to those atoms.", "Electrons between the atoms, as in an electride, count as an atom's unless the density has a maximum there.", "The remaining notes are on the crystal's structure and ground state.", "Er is calculated as trivalent, with its 4f electrons held in the core, so their moment and levels are left out. Its PAW file is pslibrary's, regenerated with an added f projector that was set by agreement with VASP."], "structure": {"cell": {"a": 7.23, "c": 27.18}, "sites": [["Er", "6c", 0, 0, 0.1668], ["Ni", "18f", 0, 0.34, 0.5817], ["Al", "6c", 0, 0, 0.0522], ["Al", "6c", 0, 0, 0.2815], ["Al", "6c", 0, 0, 0.3873], ["Al", "9d", 0.3342, 0, 0], ["Al", "9e", 0.2091, 0, 0.5], ["Al", "18f", 0, 0.67, 0.4328]], "relaxed_in": "r²SCAN", "starting_structure": "a measured one from the Crystallography Open Database"}, "values": {"mean_charges_e": {"Er": 1.4, "Ni": -3.86, "Al": 1.19}, "charges_of_unlike_sites_e": {"Al1": 1.15, "Al2": 1.09, "Al3": 1.05, "Al4": 1.37, "Al5": 1.08, "Al6": 1.25}, "mean_basin_volumes_Å3": {"Er": 15.8, "Ni": 29.5, "Al": 10.9}, "electrons_outside_the_atoms_per_formula_unit": 0.51}, "ground_state": {"method": "r²SCAN", "program": "our DFT code", "energy_above_hull_meV_per_atom": 0, "magnetic_order_without_4f_moments": "none"}, "notes_on_the_results": {"notes": ["The density has maxima away from the nuclei, whose 0.51 electrons per formula unit belong to no atom."]}, "run_times": {"this_property": ["Our DFT code, r²SCAN single point with Bader charges (26 atoms, 245 k-points): 48 s on 16 vCPUs (AMD EPYC)."]}}